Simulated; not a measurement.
{"formula": "SiC", "space_group": "R3m", "property": "electric field gradients and quadrupole couplings", "method": {"name": "r²SCAN", "program": "dft", "known_error": "In our tests on 74 crystals, 83 quadrupole couplings of various elements lay typically 10% from the measured ones, and within 25% four times in five, though small ones can be far off."}, "notes": ["The gradients are for atoms at rest. Vzz is the tensor's principal value of largest size. A site's number counts its element's sites in the structure's order.", "The remaining notes are on the crystal's structure and ground state.", "The gap in r²SCAN is typically 20 to 30% too narrow, by our tests."], "caution": "The crystal's structure or ground state is in some doubt; see the notes after the results.", "structure": {"cell": {"a": 3.079, "c": 143.503}, "sites": [["Si", "3a", 0, 0, 0], ["Si", "3a", 0, 0, 0.0351], ["Si", "3a", 0, 0, 0.0877], ["Si", "3a", 0, 0, 0.1404], ["Si", "3a", 0, 0, 0.193], ["Si", "3a", 0, 0, 0.2456], ["Si", "3a", 0, 0, 0.2983], ["Si", "3a", 0, 0, 0.3509], ["Si", "3a", 0, 0, 0.4035], ["Si", "3a", 0, 0, 0.4386], ["Si", "3a", 0, 0, 0.5088], ["Si", "3a", 0, 0, 0.5439], ["Si", "3a", 0, 0, 0.614], ["Si", "3a", 0, 0, 0.6491], ["Si", "3a", 0, 0, 0.7193], ["Si", "3a", 0, 0, 0.7895], ["Si", "3a", 0, 0, 0.8246], ["Si", "3a", 0, 0, 0.8947], ["Si", "3a", 0, 0, 0.9298], ["C", "3a", 0, 0, 0.0132], ["C", "3a", 0, 0, 0.0483], ["C", "3a", 0, 0, 0.1009], ["C", "3a", 0, 0, 0.1535], ["C", "3a", 0, 0, 0.2062], ["C", "3a", 0, 0, 0.2588], ["C", "3a", 0, 0, 0.3115], ["C", "3a", 0, 0, 0.3641], ["C", "3a", 0, 0, 0.4167], ["C", "3a", 0, 0, 0.4518], ["C", "3a", 0, 0, 0.5219], ["C", "3a", 0, 0, 0.557], ["C", "3a", 0, 0, 0.6272], ["C", "3a", 0, 0, 0.6623], ["C", "3a", 0, 0, 0.7325], ["C", "3a", 0, 0, 0.8026], ["C", "3a", 0, 0, 0.8377], ["C", "3a", 0, 0, 0.9079], ["C", "3a", 0, 0, 0.943]], "relaxed_in": "r²SCAN", "starting_structure": "a calculated one from the Materials Project"}, "values": {"sites": {"Si1": {"Vzz_1e21_V_per_m2": 0.184, "asymmetry": 0.0}, "Si2": {"Vzz_1e21_V_per_m2": 0.25, "asymmetry": 0.0}, "Si3": {"Vzz_1e21_V_per_m2": -0.07, "asymmetry": 0.0}, "Si4": {"Vzz_1e21_V_per_m2": -0.071, "asymmetry": 0.0}, "Si5": {"Vzz_1e21_V_per_m2": -0.071, "asymmetry": 0.0}, "Si6": {"Vzz_1e21_V_per_m2": -0.07, "asymmetry": 0.0}, "Si7": {"Vzz_1e21_V_per_m2": -0.07, "asymmetry": 0.0}, "Si8": {"Vzz_1e21_V_per_m2": -0.072, "asymmetry": 0.0}, "Si9": {"Vzz_1e21_V_per_m2": 0.187, "asymmetry": 0.0}, "Si10": {"Vzz_1e21_V_per_m2": 0.26, "asymmetry": 0.0}, "Si11": {"Vzz_1e21_V_per_m2": 0.184, "asymmetry": 0.0}, "Si12": {"Vzz_1e21_V_per_m2": 0.26, "asymmetry": 0.0}, "Si13": {"Vzz_1e21_V_per_m2": 0.184, "asymmetry": 0.0}, "Si14": {"Vzz_1e21_V_per_m2": 0.26, "asymmetry": 0.0}, "Si15": {"Vzz_1e21_V_per_m2": 0.146, "asymmetry": 0.0}, "Si16": {"Vzz_1e21_V_per_m2": 0.184, "asymmetry": 0.0}, "Si17": {"Vzz_1e21_V_per_m2": 0.26, "asymmetry": 0.0}, "Si18": {"Vzz_1e21_V_per_m2": 0.184, "asymmetry": 0.0}, "Si19": {"Vzz_1e21_V_per_m2": 0.26, "asymmetry": 0.0}, "C1": {"Vzz_1e21_V_per_m2": 0.043, "asymmetry": 0.0, "Vzz_axis": "along c (towards a neighbouring Si)"}, "C2": {"Vzz_1e21_V_per_m2": 0.008, "asymmetry": 0.0, "Vzz_axis": "along c (towards a neighbouring Si)"}, "C3": {"Vzz_1e21_V_per_m2": 0.2, "asymmetry": 0.0, "Vzz_axis": "along c (towards a neighbouring Si)"}, "C4": {"Vzz_1e21_V_per_m2": 0.2, "asymmetry": 0.0, "Vzz_axis": "along c (towards a neighbouring Si)"}, "C5": {"Vzz_1e21_V_per_m2": 0.2, "asymmetry": 0.0, "Vzz_axis": "along c (towards a neighbouring Si)"}, "C6": {"Vzz_1e21_V_per_m2": 0.2, "asymmetry": 0.0, "Vzz_axis": "along c (towards a neighbouring Si)"}, "C7": {"Vzz_1e21_V_per_m2": 0.2, "asymmetry": 0.0, "Vzz_axis": "along c (towards a neighbouring Si)"}, "C8": {"Vzz_1e21_V_per_m2": 0.2, "asymmetry": 0.0, "Vzz_axis": "along c (towards a neighbouring Si)"}, "C9": {"Vzz_1e21_V_per_m2": 0.039, "asymmetry": 0.0, "Vzz_axis": "along c (towards a neighbouring Si)"}, "C10": {"Vzz_1e21_V_per_m2": 0.014, "asymmetry": 0.0, "Vzz_axis": "along c (towards a neighbouring Si)"}, "C11": {"Vzz_1e21_V_per_m2": 0.043, "asymmetry": 0.0, "Vzz_axis": "along c (towards a neighbouring Si)"}, "C12": {"Vzz_1e21_V_per_m2": 0.015, "asymmetry": 0.0, "Vzz_axis": "along c (towards a neighbouring Si)"}, "C13": {"Vzz_1e21_V_per_m2": 0.043, "asymmetry": 0.0, "Vzz_axis": "along c (towards a neighbouring Si)"}, "C14": {"Vzz_1e21_V_per_m2": 0.014, "asymmetry": 0.0, "Vzz_axis": "along c (towards a neighbouring Si)"}, "C15": {"Vzz_1e21_V_per_m2": 0.008, "asymmetry": 0.0, "Vzz_axis": "along c (towards a neighbouring Si)"}, "C16": {"Vzz_1e21_V_per_m2": 0.043, "asymmetry": 0.0, "Vzz_axis": "along c (towards a neighbouring Si)"}, "C17": {"Vzz_1e21_V_per_m2": 0.014, "asymmetry": 0.0, "Vzz_axis": "along c (towards a neighbouring Si)"}, "C18": {"Vzz_1e21_V_per_m2": 0.043, "asymmetry": 0.0, "Vzz_axis": "along c (towards a neighbouring Si)"}, "C19": {"Vzz_1e21_V_per_m2": 0.015, "asymmetry": 0.0, "Vzz_axis": "along c (towards a neighbouring Si)"}}}, "ground_state": {"method": "r²SCAN", "program": "dft", "energy_above_hull_meV_per_atom": 0, "magnetic_order": "none"}, "notes_on_the_results": {"notes": ["By Löwdin's projections, C6's p orbital along the axis of Vzz holds 1.27 electrons, and the two across it 1.29 each on average; C7's p orbital along the axis of Vzz holds 1.27 electrons, and the two across it 1.29 each on average; C8's p orbital along the axis of Vzz holds 1.27 electrons, and the two across it 1.29 each on average. These counts move charge from anions to cations, so they compare only between sites with like neighbours, and to about 0.03 electron. In our tests an imbalance of under 0.2 electron followed the gradient poorly.", "The remaining notes are on the crystal's structure and ground state.", "One structure of this formula that might lie lower, SiC (a second form in space group R3m, with 98 atoms in its primitive cell), went uncalculated, so the energy above the hull may be too low."]}, "run_times": {"this_property": ["r²SCAN single point with electric field gradients (38 atoms, 169 k-points): 13 s on 16 vCPUs (AMD EPYC).", "r²SCAN single point (38 atoms, 169 k-points): 20 s on 16 vCPUs (AMD EPYC).", "Together these used 8.8 vCPU-minutes."]}}